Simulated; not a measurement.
{"formula": "Y2PaMoO8", "space_group": "Cmmm", "property": "Bader charges", "method": {"name": "r²SCAN, with Bader's analysis of the density", "program": "our DFT code", "known_error": "In our tests on over 100 crystals, our DFT code's and VASP's mean charges of an element differed by 0.01 e in the median, and by about 0.3 e at most, in perchlorates, where our DFT code's match a calculation with all the electrons."}, "notes": ["Sites are numbered by element in the order of the structure's list, and are given only where an element's atoms differ by 0.05 e or more.", "A Bader charge is not an oxidation state: in a salt it's usually smaller, and in an alloy it also counts how the atoms share the space.", "Our own script averages the atoms' charges, and gives any maximum of the density on a bond between two like atoms of a non-metal or metalloid to those atoms.", "The values leave out spin–orbit coupling.", "The remaining notes are on the crystal's structure and ground state.", "Few compounds of Pa have been made, so a missing competing phase is likelier than usual.", "r²SCAN can choose the wrong magnetic order, or give one to a crystal that really has none."], "caution": "The crystal's structure or ground state is in some doubt; see the notes after the results.", "structure": {"cell": {"a": 6.964, "b": 7.124, "c": 6.795}, "sites": [["Y", "4k", 0, 0, 0.2565], ["Pa", "2b", 0.5, 0, 0], ["Mo", "2c", 0.5, 0, 0.5], ["O", "4g", 0.1975, 0, 0], ["O", "4h", 0.2293, 0, 0.5], ["O", "8n", 0, 0.3167, 0.2668]], "relaxed_in": "r²SCAN", "starting_structure": "a calculated one from the Alexandria database"}, "values": {"mean_charges_e": {"Y": 2.27, "Pa": 2.97, "Mo": 2.62, "O": -1.27}, "charges_of_unlike_sites_e": {"O1": -1.33, "O2": -1.23, "O3": -1.26}, "mean_basin_volumes_Å3": {"Y": 12.4, "Pa": 16.1, "Mo": 9.9, "O": 14.7}}, "ground_state": {"method": "r²SCAN", "program": "our DFT code", "energy_above_hull_meV_per_atom": 147, "magnetic_order": "antiferromagnetic"}, "notes_on_the_results": {"notes": ["The remaining notes are on the crystal's structure and ground state.", "Without a U, the gap in r²SCAN of a compound with moments on an open d shell can be several times too narrow."]}, "run_times": {"this_property": ["Our DFT code, r²SCAN single point with Bader charges (24 atoms, 108 k-points, spin-polarised): 48 s on 16 vCPUs (Intel Xeon)."]}}